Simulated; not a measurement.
{"series": "Atoms on a site of Mo, beside N on a site of Te, in monolayer MoTe₂", "what_changes": "what is put in", "about": "These values are gathered from the members' own records, and the series may have further members that aren't given here. A pair of members is compared in the methods that have both. The methods disagree on it if two put it in opposite orders, each by more than any stated margin, and it's otherwise too close to tell if one is within that margin. Signs are counted likewise. A percentage is null where the mean size is within the margin. Agreement between methods doesn't show that they're right.", "quantities": [{"quantity": "the neutral defect's formation energy, with every element from its own phase, in eV", "methods_and_checks": ["Plane-wave DFT, of single defects or pairs in free-standing monolayers, in cells of 72 to 252 sites at Γ, with no spin–orbit coupling. Each charge's lowest shape and spin was searched for, and charged cells are corrected to a lone defect. HSE06, r²SCAN+rVV10 and rev-vdW-DF2 are relaxed on their own lattices. The screened hybrid, whose exact exchange follows the sheet's screening, is a single point on HSE06's structure. X_Y is X on a site of Y, v a vacancy, ad an adatom and i an interstitial. The levels missed their lab check, by about 15% of the gap against 12 that were measured on substrates, and ordered those no better than chance. HSE06's type of doping was right in 24 of 26 cases. No formation energy was checked against a measurement."], "members": [{"member": "V_Mo–N_Te", "note": "Its reservoir is a metal that HSE06 suits poorly.", "HSE06": 1.06, "r²SCAN+rVV10": 0.57, "rev-vdW-DF2": 0.47}, {"member": "Nb_Mo–N_Te", "HSE06": 0.35, "r²SCAN+rVV10": -0.11, "rev-vdW-DF2": -0.12}, {"member": "Re_Mo–N_Te", "note": "Its reservoir is a metal that HSE06 suits poorly.", "HSE06": 1.96, "r²SCAN+rVV10": 1.64, "rev-vdW-DF2": 1.43}], "agreement": {"margin": 0.1, "all methods": {"on_each_member's_sign": {"agree": 2, "disagree": 1}, "on_each_pair's_order": {"agree": 3, "disagree": 0}}, "r²SCAN+rVV10 against HSE06": {"on_each_member's_sign": {"agree": 2, "disagree": 1}, "on_each_pair's_order": {"agree": 3, "disagree": 0}, "mean_difference": -0.423, "mean_absolute_difference_as_percent_of_the_mean_size": 37.7, "mean_absolute_difference_in_changes_between_members_as_percent_of_their_mean_size": 10.6}, "rev-vdW-DF2 against HSE06": {"on_each_member's_sign": {"agree": 2, "disagree": 1}, "on_each_pair's_order": {"agree": 3, "disagree": 0}, "mean_difference": -0.53, "mean_absolute_difference_as_percent_of_the_mean_size": 47.2, "mean_absolute_difference_in_changes_between_members_as_percent_of_their_mean_size": 7.5}}}, {"quantity": "the (+1/0) level, in eV above the middle of each method's own gap", "methods_and_checks": ["Plane-wave DFT, of single defects or pairs in free-standing monolayers, in cells of 72 to 252 sites at Γ, with no spin–orbit coupling. Each charge's lowest shape and spin was searched for, and charged cells are corrected to a lone defect. HSE06, r²SCAN+rVV10 and rev-vdW-DF2 are relaxed on their own lattices. The screened hybrid, whose exact exchange follows the sheet's screening, is a single point on HSE06's structure. X_Y is X on a site of Y, v a vacancy, ad an adatom and i an interstitial. The levels missed their lab check, by about 15% of the gap against 12 that were measured on substrates, and ordered those no better than chance. HSE06's type of doping was right in 24 of 26 cases. No formation energy was checked against a measurement."], "members": [{"member": "V_Mo–N_Te", "note": "No such level was found in or near the gap."}, {"member": "Nb_Mo–N_Te", "note": "HSE06's gap is 1.57 eV.", "HSE06": -0.86, "screened hybrid": -0.81}, {"member": "Re_Mo–N_Te", "note": "HSE06's gap is 1.57 eV.", "HSE06": -0.67, "screened hybrid": -0.65, "r²SCAN+rVV10": -0.63, "rev-vdW-DF2": -0.65}], "agreement": {"margin": 0.1, "all methods": {"on_each_member's_sign": {"agree": 2, "disagree": 0}, "on_each_pair's_order": {"agree": 1, "disagree": 0}}, "screened hybrid against HSE06": {"on_each_member's_sign": {"agree": 2, "disagree": 0}, "on_each_pair's_order": {"agree": 1, "disagree": 0}, "mean_difference": 0.035, "mean_absolute_difference_as_percent_of_the_mean_size": 4.6, "mean_absolute_difference_in_changes_between_members_as_percent_of_their_mean_size": 15.8}}}, {"quantity": "the (0/-1) level, in eV above the middle of each method's own gap", "methods_and_checks": ["Plane-wave DFT, of single defects or pairs in free-standing monolayers, in cells of 72 to 252 sites at Γ, with no spin–orbit coupling. Each charge's lowest shape and spin was searched for, and charged cells are corrected to a lone defect. HSE06, r²SCAN+rVV10 and rev-vdW-DF2 are relaxed on their own lattices. The screened hybrid, whose exact exchange follows the sheet's screening, is a single point on HSE06's structure. X_Y is X on a site of Y, v a vacancy, ad an adatom and i an interstitial. The levels missed their lab check, by about 15% of the gap against 12 that were measured on substrates, and ordered those no better than chance. HSE06's type of doping was right in 24 of 26 cases. No formation energy was checked against a measurement."], "members": [{"member": "V_Mo–N_Te", "note": "HSE06's gap is 1.57 eV.", "HSE06": -0.1, "screened hybrid": -0.06, "r²SCAN+rVV10": 0.01, "rev-vdW-DF2": 0.07}, {"member": "Nb_Mo–N_Te", "note": "HSE06's gap is 1.57 eV.", "HSE06": -0.11, "screened hybrid": -0.08, "r²SCAN+rVV10": -0.02, "rev-vdW-DF2": 0.02}, {"member": "Re_Mo–N_Te", "note": "HSE06's gap is 1.57 eV.", "HSE06": 0.53, "screened hybrid": 0.61, "r²SCAN+rVV10": 0.57, "rev-vdW-DF2": 0.63}], "agreement": {"margin": 0.1, "all methods": {"on_each_member's_sign": {"agree": 1, "disagree": 0, "too_close_to_tell": 2}, "on_each_pair's_order": {"agree": 2, "disagree": 0, "too_close_to_tell": 1}}, "screened hybrid against HSE06": {"on_each_member's_sign": {"agree": 1, "disagree": 0, "too_close_to_tell": 2}, "on_each_pair's_order": {"agree": 2, "disagree": 0, "too_close_to_tell": 1}, "mean_difference": 0.05, "mean_absolute_difference_as_percent_of_the_mean_size": 20.3, "mean_absolute_difference_in_changes_between_members_as_percent_of_their_mean_size": 7.8}, "r²SCAN+rVV10 against HSE06": {"on_each_member's_sign": {"agree": 1, "disagree": 0, "too_close_to_tell": 2}, "on_each_pair's_order": {"agree": 2, "disagree": 0, "too_close_to_tell": 1}, "mean_difference": 0.08, "mean_absolute_difference_as_percent_of_the_mean_size": 32.4, "mean_absolute_difference_in_changes_between_members_as_percent_of_their_mean_size": 10.9}, "rev-vdW-DF2 against HSE06": {"on_each_member's_sign": {"agree": 1, "disagree": 0, "too_close_to_tell": 2}, "on_each_pair's_order": {"agree": 2, "disagree": 0, "too_close_to_tell": 1}, "mean_difference": 0.133, "mean_absolute_difference_as_percent_of_the_mean_size": 54.1, "mean_absolute_difference_in_changes_between_members_as_percent_of_their_mean_size": 10.9}}}]}